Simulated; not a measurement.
{"formula": "Y2CoAgC", "space_group": "P4/mmm", "property": "optical response and colour of a metal", "method": {"name": "r²SCAN", "program": "dft", "known_error": "In our tests on 21 metals, its reflectance near 633 nm missed the measured one by 4 percentage points in the median, but by 19 to 28 in copper, TiN and AuAl₂, and in an earlier test by 38 in VN."}, "notes": ["The spectrum is that of independent particles, without local fields or spin–orbit coupling. The free electrons' damping isn't calculated, but taken as 0.1 eV. The transitions between bands are smeared by 0.1 eV, and their lifetimes, which would smooth peaks and dips, are left out.", "A reflectance is a flat surface's at normal incidence, and the colour is that of its mirror reflection in daylight. They and ε are means over polarisations. The film is free-standing and has that mean ε, and the sunlight is AM1.5G. The sphere is far smaller than the wavelength, and a value for a range is a mean over photon energy. The dip is the lowest clear local minimum from 390 to 750 nm, and its place is only rough.", "r²SCAN puts the filled d bands of Ag too high, so any transitions from them begin too low, in a true metal by some tenths of an eV. These are the figures of the magnetic order that is given, and can change much with that order. The plasma energy and colour can be far off if the moments are false.", "The lowest plasmon is taken as the first energy at which ε₁ rises through zero with an ε₂ under 2, or under 5 if that zero is sharp. The strongest peak of energy loss can lie far higher. Over 8 eV ε₁ often grazes zero, so the plasmon can be many eV wide, and another zero could have counted. Its energy hasn't been tested against measurement.", "The remaining notes are on the crystal's structure and ground state.", "r²SCAN can give a metal moments that are too large, or that the real one lacks, and can choose the wrong order."], "structure": {"cell": {"a": 5.019, "c": 3.637}, "sites": [["Y", "2e", 0, 0.5, 0.5], ["Co", "1a", 0, 0, 0], ["Ag", "1c", 0.5, 0.5, 0], ["C", "1b", 0, 0, 0.5]], "relaxed_in": "r²SCAN", "starting_structure": "a calculated one from the Open Quantum Materials Database"}, "values": {"unscreened_plasma_energy_of_free_electrons_eV": 3.11, "least_unscreened_plasma_energy_over_polarisations_eV": 3.0, "polarisation_of_plasmon_and_onset": "none, as they are those of the mean ε", "lowest_plasmon_eV": 13.84, "interband_onset_eV": null, "reflectance_percent": {"450 nm": 48, "550 nm": 43, "633 nm": 42, "650 nm": 41}, "permittivity_at_633_nm": {"ε1": 3.1, "ε2": 13}, "dip_in_reflectance": {"wavelength_nm": 690, "reflectance_percent": 40}, "interband_ε2": {"0.5 eV": 50, "0.75 eV": 28, "1 eV": 20, "1.25 eV": 18, "1.5 eV": 15, "2 eV": 13, "3 eV": 9.9, "5 eV": 4.8}, "colour_CIELAB": {"L*": 72, "a*": 0, "b*": -4, "C*": 4}, "sunlight_absorbed_by_an_opaque_piece_percent": 50, "daylight_through_a_10_nm_film_percent": 33, "width_of_hyperbolic_range_eV": 0.0, "absorption_of_a_small_sphere_in_water_um2_per_um3": {"400 to 700 nm": 17, "700 to 1350 nm": 9.2}, "mean_interband_ε2_from_800_to_2500_nm": 24}, "ground_state": {"method": "r²SCAN", "program": "dft", "energy_above_hull_meV_per_atom": 0, "magnetic_order": "antiferromagnetic"}, "notes_on_the_results": {"notes": ["The free electrons' plasma energy is 3.11 eV (3.0 across c and 3.3 along c). The mean ε₁ first rises through zero at 1.68 eV, but with an ε₂ of 12 that is too damped to count as a plasmon. The lowest zero that is sharp, or has little loss, is the plasmon at 13.84 eV.", "Up to 8 eV, the mean ε₂ of the transitions between bands has a local peak of 5.9 at 6.2 eV. It is already over 1 at 0.3 eV, the lowest energy that is looked at, so no onset is given. A clear window, in which it stays under 1 just above the plasmon, is looked for only where the plasmon lies under 5 eV.", "At 633 nm, by axis, ε is 5.8 + 10i across c and −2.1 + 19i along c. Depending on the polarisation, it reflects 36% across c and 55% along c, a contrast of 19 points.", "The absorption of a small sphere of it in water has no strong, clear peak between 0.5 and 5 eV, but rises to 77 μm² per μm³ by 5 eV. The sphere's plasmon needs ε₁ near −3.5 and a small ε₂.", "From 2.26 eV to 3.64 eV, ε₁ is negative for one polarisation and positive for another, and that is the widest of several such stretches. But to count as hyperbolic it has to be larger in size than ε₂ in both, and no such range is 0.05 eV wide. Within that stretch it comes nearest at 2.47 eV, where ε is 5.8 + 12i across c and −8.3 + 17i along c."]}, "run_times": {"this_property": ["r²SCAN single point with independent-particle optics (10 atoms, 490 k-points, 245-point k-mesh for the optics, 147 bands, k·p interpolation between the k-points, spin-polarised): 56 s on 16 vCPUs (AMD EPYC)."]}}